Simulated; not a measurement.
{"formula": "AgNi4S8", "space_group": "F-43m", "property": "relaxed structure and formation energy", "method": {"name": "r²SCAN", "program": "dft", "known_error": "On magnetic metals in our tests, it missed measured formation enthalpies by 0.08 eV per atom and volumes by 2% on average. Its competing phases and elements may have used any of our builds. Put on one zero, their energies agreed within 0.13 meV per atom in nine of ten, but about one magnetic run in fifty ended in another state."}, "notes": ["A learned potential took the relaxation's first steps, and DFT finished it. No distortion of lower symmetry was looked for, except any that an order of spins or orbitals brings, so the crystal may be unstable against one.", "The hull is built from a list of measured and predicted phases of these elements, in the same method. Most of those were relaxed by a learned potential and then loosely by DFT, which in a few left the potential's cell as it was.", "In our tests the cohesive energies of 22 transition metals missed by 0.4 eV per atom on average, and a compound carries its elements' errors in proportion.", "The states at the Fermi level are averaged over about 0.1 eV.", "A label such as S1 counts that element's sites, in the structure's order.", "The formation energy is relative to fcc Ag, ferromagnetic fcc Ni and orthorhombic S₈.", "Our list of phases has no other structure of this formula, so none was compared."], "caution": "Some of these results are doubtful; see the notes after them.", "structure": {"cell": {"a": 9.66}, "sites": [["Ag", "4a", 0, 0, 0], ["Ni", "16e", 0.3776, 0.3776, 0.3776], ["S", "16e", 0.1425, 0.1425, 0.1425], ["S", "16e", 0.6115, 0.6115, 0.6115]], "relaxed_in": "r²SCAN", "before_relaxation": {"source": "a calculated one from the Alexandria database", "space_group": "F-43m", "cell": {"a": 9.748}, "sites": [["Ag", "4a", 0, 0, 0], ["Ni", "16e", 0.3775, 0.3775, 0.3775], ["S", "16e", 0.1433, 0.1433, 0.1433], ["S", "16e", 0.6098, 0.6098, 0.6098]]}}, "values": {"formation_energy_eV_per_atom": -0.305, "energy_above_hull_meV_per_atom": 96, "cohesive_energy_eV_per_atom": 3.78, "band_gap_eV": 0.0, "states_at_fermi_level_per_eV_per_atom": 0.41, "unenhanced_sommerfeld_coefficient_mJ_per_K2_per_mol_of_atoms": 0.97, "density_g_per_cm3": 4.41, "volume_Å3_per_atom": 17.34, "magnetic_order": "ferromagnetic", "kind_of_order_is_decided_in_this_method": false, "net_moment_μB_per_formula_unit": 0.7, "dimensions_of_bonding": 3, "is_polar": false, "nearest_neighbours_Å": {"Ni–S": 2.26, "Ag–S": 2.38}, "neighbours": {"Ag": "4 S at 2.38 Å [AgS₄ tetrahedron]", "Ni": "6 S (3 at 2.26 and 3 at 2.29 Å) [NiS₆ octahedron, angles 80 to 98°]", "S1": "3 Ni at 2.29 Å and 1 Ag at 2.38 Å", "S2": "3 Ni at 2.26 Å"}, "shortest_distances_of_other_pairs_Å": {"Ni–Ni": 3.35}, "lowest_mixture_of_other_formulas": [{"formula": "NiS2", "space_group": "Pa-3", "share_of_atoms": 0.75, "formation_energy_eV_per_atom": -0.429, "structure_is_from": "the Materials Project"}, {"formula": "Ni3S4", "space_group": "Fd-3m", "share_of_atoms": 0.135, "formation_energy_eV_per_atom": -0.484, "structure_is_from": "the Materials Project"}, {"formula": "Ag2S", "space_group": "Cmcm", "share_of_atoms": 0.115, "formation_energy_eV_per_atom": -0.125, "structure_is_from": "the Materials Project"}], "energy_above_that_mixture_meV_per_atom": 96}, "notes_on_the_results": {"notes": ["Through its 4 S, Ag shares corners with 12 Ni. Through its 6 S, Ni shares edges with 6 Ni, and corners with 3 Ag.", "The magnetic order is undecided, since the lowest states are too close to rank with confidence. DFT often gives a metal weak moments that the real one lacks, so this one's may not be real."]}, "run_times": {"relaxation_and_ground_state": ["The learned potential PET-OMat, first guess at the structure, which DFT may not use (13 atoms): 10 s on 4 vCPUs (AMD EPYC).", "r²SCAN single point, 5 runs (13 atoms): from 10 s (6×6×6 k-mesh, light settings) to 30 s (432 k-points, spin-polarised) on 4 vCPUs (AMD EPYC), summing to 94 s.", "r²SCAN single point, 4 runs (spin-polarised, light settings): from 29 s (13 atoms, 6×6×6 k-mesh) to 37 s (26 atoms, 108 k-points) on 16 vCPUs, summing to 2.2 min.", "r²SCAN relaxation (13 atoms, 6×6×6 k-mesh, spin-polarised, 5 steps): 13 s on 16 vCPUs (AMD EPYC).", "r²SCAN single point with band energies (13 atoms, 432 k-points, bands at 45 k-points, spin-polarised): 14 s on 16 vCPUs (AMD EPYC).", "Together these used 50 vCPU-minutes."]}}